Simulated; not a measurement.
{"film": "amorphous In–Ga–Zn oxide (In:Ga:Zn = 2:1:3)", "defect": "one added H", "method": "Plane-wave PAW DFT in VASP 6.6.1, with the potentials In_d, Ga_d_GW, Zn, O and H, at 450 eV, in a periodic amorphous cell of about 72 metal atoms, made self-consistent at the one k-point (¼, ¼, ¼). Each run begins with a rough one in PBEsol, which in a charged cell gives a BRMIX warning, as it starts from neutral atoms. Every run is a single point at a structure that r²SCAN relaxed in our DFT code, in a cell that a learned potential had quenched. A defect's structure is a minimum from a search about one site. It needn't be the lowest there, nor its charge the stable one. The cell has one defect for about 100 O, and a uniform background cancels any charge. Its O are matched to the perfect film's by the least movement, which also names any vacant site, and a distance from the defect is from the nearest of that site and its H. The O K edge is the absorption of X-rays by one O's 1s electron, in the dipole approximation, as the mean of three polarisations. The cell is made self-consistent, without spin, with a whole 1s electron or half of one taken from that O and from the cell, in the meta-GGA r²SCAN or LAK. With that density held, the empty levels are found at four special k-points. A line's energy is its level, plus the cost in total energy of the whole hole in the same functional, plus one constant for each method, which puts crystalline ZnO's highest peak at 537.6 eV, the median of seven published spectra, which span 1.1 eV. Lines are Gaussians, 1 eV wide at half height, and there are no vibrations or excitations of a second electron. Everything is for 528 to 548 eV. The edge is where the cross-section first reaches 0.25 Mb, the mean energy is weighted by it, and a peak is a maximum that stands out by 3% of the highest. An initial-state shift is the depth of r²SCAN's 1s level with no hole, less the mean in the perfect cell. For that, the levels of the half of the atoms that lie furthest from the defect are aligned with the perfect cell's. The O is the hydroxyl's, or at a vacancy the one within 4 Å whose level the vacancy changes most, up or down. It's compared with the O at the same site of the perfect film. A film's spectrum would be the mean over all its O. The initial-state shifts aren't corrected for the charged defect's periodic images or background. In, Ga and Zn count as bonded to O within 2.65, 2.35 and 2.5 Å, and to H within 2.45, 2.2 and 2.25, and H to O within 1.3.", "film's_making": "The film is modelled by 7 cubic, periodic and stoichiometric cells of 162 atoms, with no surface and no hydrogen of their own. A learned potential cooled each from a melt, at 10 K/ps from 1,900 to 700 K, at no pressure. 3 more of this film's cells were dropped for beginning to crystallise. r²SCAN relaxed the cells to zero pressure, though a cube keeps a shear stress of about 1 GPa, and aged them: it put a vacancy (neutral, and +2) or a proton at each O, or a hydride beside each metal atom, relaxed, undid that and relaxed again, and kept any form that was over 0.04 eV lower with no O–O or metal–metal bond. A wider search can still find lower ones. A sputtered or ALD film isn't made so, and its structure may differ.", "known_errors": "At three sites in r²SCAN with a whole hole, a 3×3×3 mesh in place of the four k-points changed the cross-section by 1% on average, and moved the edge and peaks by at most 0.1 eV, though a faint peak can come or go. No larger cell was tried, and no second code has repeated a spectrum.", "lab_check": "Six measured peaks of crystalline β-Ga₂O₃, In₂O₃ and Mg(OH)₂ were compared with our nearest ones. On the scale that we had fixed beforehand, from the highest peaks of ZnO and MgO, r²SCAN's with a whole hole were 1.0 eV off on average, or 30% of the peaks' spacing, which misses our bar of 15%. That matched different peaks of MgO, so after seeing the spectra we set the scale here on ZnO alone. On it the miss is 0.5 eV (15%) with a whole hole in either functional, which is no fresh test. Half a hole does as well on the oxides, but gives no separate first peak in the hydroxide. The heights weren't checked, and we found no measured spectrum of a film like these or of a defect.", "series": "O K edges: added H atoms in amorphous In–Ga–Zn oxide (In:Ga:Zn = 2:1:3)", "cell": {"name": "cell 2, site 161", "atoms_with_no_defect": "In24 Ga12 Zn36 O90", "side_Å": 12.63, "film's_density_g/cm³": 6.06}, "charge": "+1", "hydrogen_is": "a hydroxyl", "atoms_within_4_Å_of_the_defect_or_described_below,_by_their_numbers_in_this_cell,_xyz_in_Å": "H 162: 0.00 0.00 0.00; O 131: -0.47 0.66 -0.60; O 148: 0.84 -1.07 0.94; O 72: -0.81 0.90 2.10; Zn 39: -2.31 0.60 0.69; In 16: 0.15 0.46 -2.61; In 12: 2.52 -0.85 -0.26; In 0: -0.21 2.60 0.58; Zn 46: 0.27 -0.76 2.83; O 86: 1.65 -0.93 -2.29; In 18: 0.11 -2.98 0.54; Zn 53: -2.16 -1.61 -1.40; O 107: -1.91 -2.30 0.60; O 101: 1.75 2.77 0.36; O 161: -0.44 -2.94 -1.55; O 150: -3.35 -0.12 -0.86; O 127: -2.32 2.68 0.36; O 160: -1.56 -0.72 -3.18; O 117: 2.07 -3.01 -0.59; O 106: 1.42 2.17 -2.75; O 77: 3.69 0.77 -0.61; Ga 25: 1.42 -2.83 -2.36", "about_this_form": ["The film doesn't go back once this defect is undone, so its changes include a lasting rearrangement."], "O": "atom 131", "is": "a hydroxyl's O", "neighbours_(and_how_many_O_each_metal_has)": "In at 2.12 Å (5 O), Zn at 2.24 Å (5 O), In at 2.28 Å (6 O); H at 1.009 Å", "from_the_defect_Å": 1.01, "in_the_perfect_film": "In at 2.07 Å (5 O), In at 2.16 Å (5 O), In at 2.21 Å (6 O), Zn at 2.37 Å (6 O)", "moved_from_there_Å": 0.21, "initial-state_shift_in_r²SCAN_eV": 0.66, "of_which_the_change_from_the_perfect_film_eV": 0.79, "absorption_in_the_perfect_film": {"cross-section_in_Mb_at_every_0.5_eV_from_528_eV": {"r²SCAN, whole hole": "0.00 0.00 0.00 0.00 0.02 0.08 0.19 0.39 0.64 0.74 0.75 0.77 0.79 0.73 0.61 0.59 0.72 0.90 0.98 0.82 0.65 0.59 0.59 0.62 0.57 0.47 0.41 0.38 0.38 0.36 0.33 0.32 0.32 0.35 0.36 0.31 0.26 0.26 0.28 0.30 0.30", "r²SCAN, half a hole": "0.00 0.00 0.00 0.01 0.05 0.12 0.25 0.44 0.62 0.74 0.85 0.94 0.88 0.71 0.61 0.66 0.83 1.12 1.13 0.94 0.84 0.79 0.81 0.81 0.70 0.60 0.54 0.53 0.49 0.44 0.41 0.39 0.40 0.42 0.38 0.32 0.30 0.31 0.32 0.33 0.31", "LAK, whole hole": "0.00 0.00 0.00 0.00 0.03 0.09 0.20 0.41 0.63 0.69 0.71 0.76 0.79 0.71 0.60 0.59 0.71 0.88 0.96 0.79 0.61 0.56 0.56 0.58 0.54 0.45 0.40 0.38 0.37 0.35 0.33 0.32 0.32 0.35 0.35 0.31 0.26 0.26 0.29 0.30 0.30"}, "peaks_in_eV_(and_Mb)": {"r²SCAN, whole hole": "533.9 (0.79), 536.9 (0.98), 539.5 (0.62), 544.8 (0.36)", "r²SCAN, half a hole": "533.6 (0.95), 536.7 (1.17), 539.2 (0.82)", "LAK, whole hole": "533.9 (0.79), 536.9 (0.96), 539.5 (0.59), 544.8 (0.36)"}, "edge_eV": {"r²SCAN, whole hole": 531.19, "r²SCAN, half a hole": 530.99, "LAK, whole hole": 531.13}, "mean_energy_eV": {"r²SCAN, whole hole": 538.04, "r²SCAN, half a hole": 538.15, "LAK, whole hole": 538.04}}, "absorption_with_the_defect": {"cross-section_in_Mb_at_every_0.5_eV_from_528_eV": {"r²SCAN, whole hole": "0.00 0.00 0.00 0.00 0.00 0.00 0.00 0.01 0.06 0.14 0.27 0.38 0.47 0.59 0.74 0.82 0.69 0.61 0.70 0.88 1.04 1.22 1.37 1.54 1.39 0.96 0.68 0.51 0.41 0.34 0.29 0.26 0.26 0.29 0.31 0.31 0.31 0.31 0.31 0.32 0.36", "r²SCAN, half a hole": "0.00 0.00 0.00 0.00 0.00 0.00 0.01 0.03 0.09 0.18 0.29 0.37 0.47 0.59 0.76 0.75 0.60 0.55 0.62 0.77 0.93 0.91 0.85 0.99 1.33 1.69 1.62 1.25 0.90 0.63 0.44 0.37 0.38 0.40 0.38 0.37 0.37 0.36 0.36 0.39 0.42", "LAK, whole hole": "0.00 0.00 0.00 0.00 0.00 0.00 0.00 0.01 0.06 0.14 0.26 0.36 0.44 0.56 0.73 0.84 0.72 0.61 0.69 0.88 1.04 1.23 1.37 1.47 1.33 0.92 0.66 0.51 0.40 0.34 0.30 0.26 0.25 0.28 0.31 0.32 0.33 0.32 0.31 0.32 0.35"}, "peaks_in_eV_(and_Mb)": {"r²SCAN, whole hole": "535.4 (0.82), 539.6 (1.55)", "r²SCAN, half a hole": "535.2 (0.79), 538.2 (0.95), 540.7 (1.72)", "LAK, whole hole": "535.5 (0.84), 539.5 (1.47)"}, "edge_eV": {"r²SCAN, whole hole": 532.92, "r²SCAN, half a hole": 532.81, "LAK, whole hole": 532.97}, "mean_energy_eV": {"r²SCAN, whole hole": 539.27, "r²SCAN, half a hole": 539.84, "LAK, whole hole": 539.3}}, "change_from_the_perfect_film_eV": {"edge": {"r²SCAN, whole hole": 1.73, "r²SCAN, half a hole": 1.83, "LAK, whole hole": 1.84}, "mean energy": {"r²SCAN, whole hole": 1.24, "r²SCAN, half a hole": 1.69, "LAK, whole hole": 1.26}}, "run_times": ["r²SCAN ground state, with core levels and field gradients, in VASP, 2 runs (162 to 163 atoms): 813 to 1,687 s each on 16 vCPUs (AMD EPYC, Intel Xeon).", "r²SCAN single point with a core hole, and its absorption at that density, in VASP, 2 runs (162 to 163 atoms): 1,748 to 2,451 s each on 16 vCPUs (Intel Xeon).", "r²SCAN single point with half a core hole, and its absorption at that density, in VASP, 2 runs (162 to 163 atoms): 1,710 to 1,784 s each on 16 vCPUs (Intel Xeon).", "LAK single point with a core hole, and its absorption at that density, in VASP, 2 runs (162 to 163 atoms): 2,276 to 2,358 s each on 16 vCPUs (AMD EPYC).", "LAK ground state, with core levels and field gradients, in VASP, 2 runs (162 to 163 atoms): 448 to 643 s each on 16 vCPUs (AMD EPYC, Intel Xeon)."]}